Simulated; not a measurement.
{"formula": "AgCu2SbS4", "space_group": "I-42m", "property": "plasma frequency and Fermi velocity", "method": {"name": "r²SCAN", "program": "The DFT code and BoltzTraP2 26.3.1", "known_error": "In our tests on 28 metals, its plasma frequencies missed the measured ones by 13% in the median and were mostly too high, most of all in the magnets Fe and FeSn, at 1.7 and 2.6 times the measured."}, "notes": ["The remaining notes are on the crystal's structure and ground state.", "r²SCAN puts Cu's and Ag's filled d levels too high, so such a compound's gap is typically 0.6 to 1.1 eV too narrow, and can close."], "caution": "Some of these results are doubtful; see the notes after them.", "values": {"plasma_frequency_eV": null, "rms_fermi_velocity_1e5_m_per_s": null, "resistivity_times_mean_free_path_1e-16_ohm_m2": null}, "structure": {"cell": {"a": 5.579, "c": 10.71}, "sites": [["Ag", "2a", 0, 0, 0], ["Cu", "4d", 0, 0.5, 0.25], ["Sb", "2b", 0, 0, 0.5], ["S", "8i", 0.2402, 0.2402, 0.3603]], "relaxed_in": "r²SCAN", "starting_structure": "a calculated one from the Alexandria database"}, "ground_state": {"method": "r²SCAN", "program": "dft", "energy_above_hull_meV_per_atom": 18, "magnetic_order": "none"}, "notes_on_the_results": {"notes": ["BoltzTraP2 interpolated the bands from 759 irreducible k-points. The sums over the Fermi surface are at 300 K, without spin–orbit coupling. The plasma frequency is Drude's, unscreened. All electrons are taken to have one mean free path λ, which isn't calculated. Correlations that make electrons heavier are left out. The figures below failed a check, so they are only a guide, and aren't given as values.", "The plasma frequency is 0.14 eV in the ab plane and 0.18 along c, with a root mean square of 0.16. The root-mean-square velocity is 3.46 × 10⁵ m/s.", "The resistivity times λ is 9500 × 10⁻¹⁶ Ω m² in the ab plane and 6600 along c, with a harmonic mean of 8300. A product of over 999 isn't given as a value, since it is only rough, and the k-mesh's noise can make it far too low.", "With under 0.02 states per eV and atom at the Fermi level the sums are unsure, since the k-meshes may miss or misjudge such small pockets of carriers. The valence and conduction bands overlap by next to nothing, if at all, so the number of carriers depends strongly on the temperature.", "A plasma frequency under 0.2 eV may be mostly the k-mesh's noise."]}, "run_times": {"this_property": ["r²SCAN single point with band energies, 2 runs (8 atoms, 245 k-points): 17 s (bands at 50 k-points) and 26 s (bands at 117 k-points) on 4 vCPUs (AMD EPYC).", "r²SCAN single point with band energies, 5 runs (8 atoms, 245 k-points): from 15 s (bands at 320 k-points) to 27 s (bands at 759 k-points) on 16 vCPUs (AMD EPYC), summing to 90 s.", "BoltzTraP2, band interpolation and Boltzmann transport, 4 runs (8 atoms, 4 bands): from 3 s (50 irreducible k-points) to 6 s (759 irreducible k-points) on 4 vCPUs (AMD EPYC), summing to 15 s.", "Together these used 28 vCPU-minutes."]}}